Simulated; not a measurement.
{"formula": "PtAs2", "space_group": "Pa-3", "property": "sound speeds, the Debye temperature, and rough estimates of the thermal conductivity", "method": {"name": "Christoffel's equation for sound, starting from the crystal as relaxed in vdW-DF-cx", "program": "VASP 6.6.1", "run_in": "vdW-DF-cx", "by_quantity": ["Debye temperature, longitudinal speed of sound, transverse speed of sound: vdW-DF-cx, from the elastic constants"], "in_general": "The elastic constants, from strained cells in the ground state's own method, give the speeds and the Debye temperature. Cahill's model gives the conductivity of a glass, and Slack's formula a rough one for the crystal, with no scattering calculated and the anharmonicity guessed from Poisson's ratio. In our test on 51 measured crystals, with r²SCAN's elastic constants, Slack's was typically off by a factor of 2.6, either way. The ground state's own program gives the stresses. Our own scripts fit the elastic constants to them, and apply the published formulas."}, "values": {"longitudinal_sound_speed_of_a_polycrystal_in_km/s": 5.06, "shear_sound_speed_of_a_polycrystal_in_km/s": 2.92, "Debye_mean_of_the_sound_speeds_in_km/s": 3.22, "highest_sound_speed_in_any_direction_in_km/s": 5.47, "lowest_sound_speed_in_any_direction_in_km/s": 2.61, "acoustic_impedance_of_a_polycrystal_in_MRayl": 53.8, "Debye_temperature_from_the_elastic_constants_in_K": 366, "least_lattice_thermal_conductivity_at_300_K_by_Cahill's_model_in_W/(m_K)": 0.8, "lattice_thermal_conductivity_at_300_K_by_Slack's_formula_in_W/(m_K)": 13.2}, "structure": {"cell": {"a": 5.995}, "sites": [["Pt", "4a", 0, 0, 0], ["As", "8c", 0.3832, 0.3832, 0.3832]], "relaxed_in": "vdW-DF-cx", "starting_structure": "a measured one from the Crystallography Open Database"}, "notes_on_the_results": {"notes": ["Sound, from the elastic constants by VASP's vdW-DF-cx: in a polycrystal 5.06 km/s lengthwise and 2.92 in shear, from a bulk modulus of 151 GPa, a shear modulus of 90.4 GPa and a density of 10.63 g/cm³. Its acoustic impedance is 53.8 MRayl.", "The three waves' speeds in km/s are 5.47, 2.61 and 2.61 along a. Over all directions they range from 2.61 to 5.47.", "Debye temperature: 366 K, from a mean speed of 3.22 km/s, which is over the single crystal's directions and weights the slowest waves most.", "Cahill's model gives 0.80 W/(m K) at 300 K for the conductivity that its lattice would have as a glass, which is roughly the least that it could have.", "Slack's formula gives 13 W/(m K) at 300 K, for 12 atoms in the primitive cell and a Grüneisen parameter of 1.50, which is only guessed from Poisson's ratio, 0.25. No scattering of phonons was calculated."]}, "run_times": {"this_calculation": ["The learned potential PET-OMat, finite-difference Hessian to precondition DFT's relaxation, 2 runs (12 atoms): 11 to 12 s each on 4 vCPUs (AMD EPYC).", "VASP, vdW-DF-cx relaxation in a fixed cell for the elastic constants, 2 runs (12 atoms, 10×10×10 k-mesh, 3 steps): 24 to 30 min each on 16 vCPUs (AMD EPYC).", "Together these used 14 vCPU-hours."]}}